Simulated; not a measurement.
{"film": "amorphous InGaZnO₄", "defect": "one or two trapped holes", "series": "Trapped holes in amorphous InGaZnO₄, from site to site", "method": "Plane-wave PAW DFT in our DFT code, at the one k-point (¼, ¼, ¼) and at the film's own fixed lattice. r²SCAN found the structures, with the middle of a smooth cutoff at 330 eV in the searches and then at 540 eV. HSE06, DD-PBE0 and HISS are single points at those structures, at 510 eV. DD-PBE0 has 1/ε∞ = 0.276 of exact exchange, by the film's calculated ε∞, and HISS is a double range-separated hybrid. An even number of electrons was relaxed without spin, and then tested for a lower magnetic state in r²SCAN, but not in the hybrids. \"HSE06, relaxed\" is no single point, but has each structure converged again in HSE06. At each charge DFT relaxed starting structures about the site. Where a first round of those gave a form of the wanted sort, with an even number of electrons, a learned potential proposed more. The lowest form of that sort was taken, which needn't be the lowest in the cell. Where hops were searched, it then settled, step by step, into any lower minimum that it reaches with its charge kept, either over less than 0.2 eV or, if that minimum is no hop away, by a way no higher than its lowest hop. The film wasn't annealed about it. No atom comes or goes, and charge 0 is the perfect film. At +2 two O are bonded, as a peroxide. The first starts lay within about 3.5 Å of the chosen O, and were followed wherever they relaxed to. At +1 one hole is trapped, within 4.2 Å of the chosen O, and may lie on other atoms. A single hole counts as trapped if two atoms have at least 0.45 of its spin in r²SCAN, by Hirshfeld's moments. r²SCAN tends to spread a hole, and to distort the film too little about it. It may find none where a hybrid would, and the hybrids' single points may bind one too weakly. That, or a missed form, would make the correlation energy U too low. So a hole was also relaxed in HSE06 directly, with the metals pushed back from one O near the defect, and the spin set there. It began from r²SCAN's lowest minimum, or from the form with no hole, and r²SCAN's starts may include its result. In \"HSE06, relaxed\", levels and comparisons between sites take the lower of the two forms, unless that hole went over 4.2 Å away. Where it's over 0.1 eV the lower, those comparisons leave out the other methods' values that involve this charge, as a film's means always do. They leave out those values in every method where HSE06's hole didn't stay at the defect, and r²SCAN's lies over 0.2 eV above one that spread or went elsewhere. A formation energy has the Fermi level at the same method's conduction edge and has Kumagai and Oba's correction for a charge's images. A level (q/q′) is the Fermi level at which those charges' lowest forms tie. Unless they say otherwise, levels are counted from the same method's conduction edge in the perfect cell, with its atoms at rest, so a positive one is in the band. The valence edge is that cell's highest filled level, and a level under it means that the holes would rather be in the band. Two charges' forms may lie at different places, and what is calculated from both then includes the energy of that move. The edges are from a 2×2×2 mesh through Γ. Electrons that spread over more than a quarter of the atoms are the band's, and give no value. Atoms' charges and spins, lengths and harmonic wavenumbers are r²SCAN's, the last with all but the defect's own atoms held. A free energy adds the ideal gases, those atoms' modes and an O₂'s spin states, less the chosen O's three modes for each O of the film that those atoms include or replace, and no other change in the film's vibrations or edges. To see whether the glass itself had relaxed, each of r²SCAN's forms was undone and relaxed, which can miss a gain. A form one hop away wasn't, and may include one. It's the end of a hop that was recorded, and others may end lower. In, Ga and Zn count as bonded to O, F or N within 2.65, 2.35 and 2.5 Å, and to Cl within 0.35 more. Two anions are bonded within 2.1 Å, or 2.3 with Cl. A metal's count of O leaves out an added O₂. Its bond to O is broken or made if it passes that length by 0.15 Å on both sides. Coordinates are in Å from the middle of the defect's anions, or from the O that has most of a lone hole, as are a form's distances to the chosen site and to other forms. The film's change leaves out any atom that is added or taken out, with its bonds.", "film's_making": "The film is modelled by 8 cubic, periodic and stoichiometric cells of 168 atoms, with no surface and no hydrogen of their own. A learned potential cooled each from a melt, at 10 K/ps from 1,900 to 700 K, at no pressure. r²SCAN relaxed the cells to zero pressure, though a cube keeps a shear stress of about 1 GPa, and aged them: it put a vacancy (neutral, and +2) or a proton at each O, or a hydride beside each metal atom, relaxed, undid that and relaxed again, and kept any form that was over 0.04 eV lower with no O–O or metal–metal bond. A wider search can still find lower ones. A sputtered or ALD film isn't made so, and its structure may differ.", "known_errors": "At 30 sites of ten such defects in three compositions, r²SCAN's search was repeated with up to twice the starts and other random shakes. Of their 55 forms, 51 kept their energy within 0.05 eV. The other four differed by 0.3 to 0.5 eV (20 to 35% of r²SCAN's mean gap), two each way, so a search can miss a lower form. In cells four times as large, relaxed again in r²SCAN at the lower cutoff and with no new search, 55 formation energies moved by 0.13 eV, and 39 levels by 0.12 (root mean squares; both about 9% of that gap). Those of charged added O, of two holes and of two trapped electrons moved by up to 0.5. One lone hole spread further there. At the same structures, 16 r²SCAN levels differed in VASP by 0.04 eV, and 47 formation energies by 0.08 (root mean squares; 3 and 6% of that gap). From each method's conduction edge, 27 two-electron levels of added O, and of N, F or Cl in an O's place, lay on average 0.60 eV higher in r²SCAN than in the RPA with G₀W₀'s edge, and 0.42 higher in HSE06 (20 and 14% of G₀W₀'s gap). DD-PBE0's and HISS's differed from the RPA's by 2 and 4% of it (root mean squares).", "lab_check": "No energy or level of this defect in an amorphous film was compared with a measurement, so those and their trends with composition are unchecked. We found no sound measured energy of a peroxide of In, Ga or Zn. In crystals, the enthalpies of making Li₂O₂, SrO₂ and BaO₂ from their metals' oxides and O₂ were compared with measured ones, at 298 K and with r²SCAN's harmonic modes. HSE06's were too high by 0.29 eV for each added O (a root mean square; 49% of their size), which misses our bar of 0.2 eV, DD-PBE0's by 49%, HISS's by 41% and r²SCAN's by 27%. HSE06's changes between metals were off by 17% of the measured changes, within our bar of 50%. In crystalline β-Ga₂O₃ a spin resonance is put down to a hole that traps itself on one O, though that is disputed. r²SCAN's search found none there, which is a miss. HSE06's direct relaxation was added after that, and so doesn't count, but traps one, with its level 0.14 eV (3% of the gap) over the valence edge. HSE06's gap of amorphous InGaZnO₄ is 21% under measured ones, and DD-PBE0's and HISS's are 8 to 9% over.", "cell": {"atoms": "In24 Ga24 Zn24 O96", "side_Å": 12.84, "film's_density_g/cm³": 5.84}, "site": "cell 5, site 107, an O that was chosen for having the largest share of its cell's highest filled level in r²SCAN", "that_O_in_the_perfect_film": {"its_metals_(and_how_many_O_each_has)": "Ga at 1.87 Å (4 O), Zn at 1.94 Å (5 O), Zn at 2.07 Å (4 O)", "Bader_charge_e": -1.28, "electron's_potential_energy_over_the_mean_at_O_eV": 0.67, "atoms_within_3.5_Å_of_it_xyz": "O 0.00 0.00 0.00; Ga -0.33 0.87 -1.62; Zn -1.43 -0.87 0.98; Zn 0.62 -1.88 -0.60; O -1.58 2.16 -0.89; O 1.57 -1.10 -2.07; O -1.29 -2.42 -0.75; In 0.69 0.72 2.77; O -0.28 -1.21 2.76; O -0.30 2.33 1.98; O -1.33 -0.01 -2.87; Ga -0.59 3.10 0.36; O 0.79 2.08 -2.48; O 1.44 -2.86 0.98; O -2.86 0.59 1.69"}, "cell's_gap_eV": {"r²SCAN": 1.36, "HSE06": 2.48, "DD-PBE0": 3.43, "HISS": 3.39, "HSE06, relaxed": 2.52}, "calculated_static_permittivity_in_the_correction": 13.1, "charges": [{"charge": "+2", "starting_structures": "48, of which 6 shared their charge with a band, or had no bond to hold it", "it_is": "a peroxide ion", "bonds": ["O–O at 1.490 Å"], "its_anions": [{"atom": "O", "its_metals_(and_how_many_O_each_has)": "Zn at 2.06 Å (5 O), Zn at 2.18 Å (4 O), In at 2.20 Å (6 O)", "Bader_charge_e": -0.71}, {"atom": "O", "its_metals_(and_how_many_O_each_has)": "Zn at 2.01 Å (4 O), In at 2.23 Å (6 O)", "Bader_charge_e": -0.69}], "from_the_chosen_site_Å": 2.99, "film's_change": {"furthest_move": "O by 1.26 Å", "move_over_0.5_Å": "2 O and 1 Ga", "bonds_broken": "1 In–O, 1 Ga–O and 2 Zn–O", "bonds_made": "1 Ga–O"}, "atoms_within_3.5_Å_xyz": "O 0.37 -0.14 -0.63; O -0.37 0.14 0.63; Zn 0.47 1.86 1.23; Zn -0.68 0.80 -2.13; In 0.54 -2.32 -0.83; In -2.53 -0.13 0.14; Zn 2.45 0.52 -0.50; O 0.71 -2.41 1.29; O -1.98 1.82 -1.05; O -2.24 -0.70 -1.78; O 1.82 2.35 -0.01; Ga -0.85 -2.34 2.29; O 3.18 -0.47 1.04; O 2.49 -1.80 -1.46; O -2.46 -1.77 1.61; O 1.52 1.23 2.86", "its_own_atoms'_wavenumbers_cm⁻¹": [853, 470, 442, 372, 315, 224], "formation_energy_eV": {"r²SCAN": 2.74, "HSE06": 3.05, "DD-PBE0": 3.86, "HISS": 3.88, "HSE06, relaxed": 3.11}, "of_which_the_images'_correction_in_r²SCAN_eV": 0.4}, {"charge": "+1", "starting_structures": "11", "atoms_with_at_least_0.1_of_the_hole's_spin": [{"atom": "O", "its_metals_(and_how_many_O_each_has)": "Ga at 1.90 Å (4 O), Zn at 1.96 Å (5 O), Zn at 2.04 Å (5 O)", "Bader_charge_e": -1.08, "spin": 0.35}, {"atom": "O", "its_metals_(and_how_many_O_each_has)": "Zn at 1.94 Å (5 O), Zn at 1.95 Å (5 O), In at 2.12 Å (6 O), Zn at 2.40 Å (5 O)", "Bader_charge_e": -1.22, "spin": 0.12, "from_the_first_Å": 2.7}, {"atom": "O", "its_metals_(and_how_many_O_each_has)": "Zn at 1.90 Å (5 O), Zn at 1.91 Å (4 O), In at 2.10 Å (5 O)", "Bader_charge_e": -1.21, "spin": 0.11, "from_the_first_Å": 2.68}, {"atom": "Zn", "Bader_charge_e": 1.4, "spin": 0.1, "from_the_first_Å": 2.04}], "from_the_chosen_site_Å": 0.22, "film's_change": {"furthest_move": "O by 0.22 Å"}, "atoms_within_3.5_Å_xyz": "O 0.00 0.00 0.00; Ga -0.31 1.02 -1.57; Zn -1.39 -0.71 1.18; Zn 0.60 -1.86 -0.61; O 1.62 -0.94 -1.92; O -1.29 -2.29 -0.62; O -1.52 2.26 -0.75; O -1.32 0.10 -2.76; O -0.25 -1.04 2.90; O -0.27 2.35 2.02; O 1.43 -2.68 1.11; In 0.75 0.89 3.04; Ga -0.55 3.25 0.48; O 0.83 2.23 -2.35; O -2.80 0.71 1.82; Zn -2.36 -1.47 -2.02", "formation_energy_eV": {"r²SCAN": 1.44, "HSE06": 2.1, "DD-PBE0": 2.56, "HISS": 2.69, "HSE06, relaxed": 1.97}, "of_which_the_images'_correction_in_r²SCAN_eV": 0.11, "the_hole_as_it_relaxed_in_HSE06_directly,_with_that_method's_lengths_and_spins": {"atoms_with_at_least_0.1_of_the_hole's_spin": [{"atom": "O", "its_metals_(and_how_many_O_each_has)": "Ga at 1.93 Å (4 O), Zn at 2.08 Å (5 O), Zn at 2.45 Å (5 O)", "spin": 0.78}], "from_the_chosen_site_Å": 0.14, "from_the_other_charges'_forms_Å": {"+2": 3.0}, "film's_change": {"furthest_move": "Zn by 0.35 Å"}, "formation_energy_eV": {"HSE06, relaxed": 1.97}}}], "between_the_charges'_forms_in_r²SCAN_Å": {"+2 and +1": 2.9}, "levels_from_the_conduction_edge_eV": {"(+2/0)": {"r²SCAN": -1.37, "HSE06": -1.52, "DD-PBE0": -1.93, "HISS": -1.94, "HSE06, relaxed": -1.56}, "(+2/+1)": {"r²SCAN": -1.3, "HSE06": -0.94, "DD-PBE0": -1.3, "HISS": -1.19, "HSE06, relaxed": -1.14}, "(+1/0)": {"r²SCAN": -1.44, "HSE06": -2.1, "DD-PBE0": -2.56, "HISS": -2.69, "HSE06, relaxed": -1.97}}, "those_levels_over_the_valence_edge_eV": {"(+2/0)": {"r²SCAN": -0.01, "HSE06": 0.96, "DD-PBE0": 1.5, "HISS": 1.45, "HSE06, relaxed": 0.96}, "(+2/+1)": {"r²SCAN": 0.06, "HSE06": 1.54, "DD-PBE0": 2.13, "HISS": 2.2, "HSE06, relaxed": 1.38}, "(+1/0)": {"r²SCAN": -0.08, "HSE06": 0.38, "DD-PBE0": 0.87, "HISS": 0.7, "HSE06, relaxed": 0.54}}, "correlation_energy_U,_the_second_electron's_level_less_the_first's_eV": {"r²SCAN": -0.14, "HSE06": -1.16, "DD-PBE0": -1.26, "HISS": -1.5, "HSE06, relaxed": -0.83}, "notes": ["In r²SCAN the level (+2/0) is under the valence edge, so that charge's holes would rather be in the band.", "In r²SCAN the level (+1/0) is under the valence edge, so that charge's holes would rather be in the band."], "note_on_the_runs": "A run of rough relaxations has up to four, with the time of all and the steps of the longest.", "run_times": ["rough r²SCAN relaxations of a search, in our DFT code, 27 runs (168 atoms): 52 to 1,709 s each on 4 vCPUs (AMD EPYC, Intel Xeon).", "relaxations with a learned potential, and not DFT (168 atoms): 9 s on one shared H100.", "r²SCAN relaxation and single point, in our DFT code, 2 runs (168 atoms): 302 to 708 s each on 8 vCPUs (AMD EPYC, Intel Xeon).", "single points in HSE06, DD-PBE0, HISS, with the search for lower states, in our DFT code, 2 runs (168 atoms): 52 to 122 s each on one H100.", "HSE06 relaxation and single point, in our DFT code, 3 runs (168 atoms): 32 to 73 s each on one H100.", "r²SCAN force constants by finite differences, in our DFT code, 2 runs (168 atoms): 218 to 1,412 s each on 8 vCPUs (AMD EPYC, Intel Xeon).", "r²SCAN relaxation and single point, in our DFT code (168 atoms): 12 s on one H200.", "single points in HSE06, DD-PBE0, HISS, with the search for lower states, in our DFT code (168 atoms): 46 s on one H200.", "HSE06 relaxation and single point, in our DFT code (168 atoms): 19 s on one H200.", "single points in r²SCAN, HSE06, DD-PBE0, HISS, with the search for lower states, in our DFT code (168 atoms): 130 s on one H100.", "single points in HSE06, with the search for lower states, in our DFT code (168 atoms): 35 s on one H200."]}